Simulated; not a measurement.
{"formula": "LaYCr2O8", "space_group": "I-4m2", "property": "electric field gradients and quadrupole couplings", "method": {"name": "r²SCAN+U (U = 1 eV on Cr)", "program": "dft", "known_error": "In our tests on 74 crystals, none a known magnet or with a U, 83 quadrupole couplings lay typically 10% from the measured ones, but small ones can be far off, and in four salts with nearly degenerate d orbitals Fe's Mössbauer splittings were mostly 1.6 to 3 times too large."}, "notes": ["The gradients are for atoms at rest. Vzz is the tensor's principal value of largest size. A coupling is the size of eQVzz/h, for the isotope's tabulated quadrupole moment Q (Stone, IAEA, INDC(NDS)-0833, 2021). A site's number counts its element's sites in the structure's order.", "The gradients are those of the magnetic state, whose order, uneven filling of the orbitals or slight distortion can give a site a gradient or an asymmetry that the structure's symmetry forbids. Where it makes a site's atoms differ, the largest is given. An NQR line leaves out the hyperfine field of that order, which would split it.", "The remaining notes are on the crystal's structure and ground state.", "r²SCAN+U can choose the wrong magnetic order, or give one to a crystal that really has none."], "caution": "Some of these results are doubtful; see the notes after them.", "values": {"sites": {"La": {"Vzz_1e21_V_per_m2": 1.18, "asymmetry": 0.0, "Vzz_axis": "along c", "isotope": "139La", "quadrupole_coupling_size_MHz": 5.87, "highest_NQR_line_MHz": 1.26}, "Y": {"Vzz_1e21_V_per_m2": 1.01, "asymmetry": 0.0}, "Cr1": {"Vzz_1e21_V_per_m2": -11.7, "asymmetry": 0.0, "isotope": "53Cr", "quadrupole_coupling_size_MHz": 42.4, "highest_NQR_line_MHz": 21.2}, "Cr2": {"Vzz_1e21_V_per_m2": 4.22, "asymmetry": 0.0, "isotope": "53Cr", "quadrupole_coupling_size_MHz": 15.3, "highest_NQR_line_MHz": 7.65}, "O1": {"Vzz_1e21_V_per_m2": 4.33, "asymmetry": 1.0, "isotope": "17O", "quadrupole_coupling_size_MHz": 2.68, "highest_NQR_line_MHz": 0.709}, "O2": {"Vzz_1e21_V_per_m2": -4.84, "asymmetry": 0.79, "isotope": "17O", "quadrupole_coupling_size_MHz": 3.0, "highest_NQR_line_MHz": 0.821}}}, "structure": {"cell": {"a": 7.286, "c": 6.361}, "sites": [["La", "2a", 0, 0, 0], ["Y", "2c", 0, 0.5, 0.25], ["Cr", "2b", 0, 0, 0.5], ["Cr", "2d", 0, 0.5, 0.75], ["O", "8i", 0.1857, 0, 0.6629], ["O", "8i", 0.3257, 0, 0.0745]], "relaxed_in": "r²SCAN+U (U = 1 eV on Cr)", "starting_structure": "a calculated one from the Alexandria database"}, "ground_state": {"method": "r²SCAN+U", "program": "dft", "energy_above_hull_meV_per_atom": 24, "magnetic_order": "ferromagnetic"}, "notes_on_the_results": {"notes": ["Where the asymmetry is near 1, Vzz's sign and axis say little.", "The remaining notes are on the crystal's structure and ground state.", "The electrons with a U may settle in several states, and this is the lowest that a search found in this cell.", "In our tests on oxides of tetravalent or pentavalent Cr, so narrow a gap in r²SCAN with a U was typically a quarter of HSE06's. So it may be several times too narrow, though the only one that we could set against measurement was too wide."]}, "run_times": {"this_property": ["r²SCAN+U single point with electric field gradients (12 atoms, 256 k-points, spin-polarised): 63 s on 4 vCPUs (AMD EPYC)."]}}